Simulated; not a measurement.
{"formula": "Ca(OH)2", "space_group": "P-3m1", "property": "the electronic and static permittivities, Born charges and optical vibrations at Γ", "method": {"name": "the dielectric response, starting from the crystal as relaxed in r²SCAN0", "program": "our DFT code", "run_in": "r²SCAN0", "as_run": ["Our DFT code calculated the response to a field and the vibrations at Γ by perturbation theory in r²SCAN0, for the relaxed crystal."], "by_quantity": ["birefringence: r²SCAN0, of the electrons alone, at long wavelengths; in size", "refractive index: r²SCAN0, of the electrons alone, at long wavelengths"], "in_general": "Perturbation theory gives the electronic permittivity and, except in most magnets, the Born charges. Where it can't take the ground state's functional, another stands in. Harmonic vibrations give the ions' part. Against measurements, r²SCAN's electronic permittivity was typically 5% off (HSE06's 2%), at worst 31% high or 66% low, and the top frequency 3%. Across 120 crystals, r²SCAN's static permittivity was typically 4% off below 20, and 21% above. Our DFT code gives the electrons' response and force constants. A repeat uses VASP. Our own scripts take slopes where runs give only forces or Berry phases, impose symmetry and sum rules, find the modes, and apply Gonze and Lee's formulas."}, "notes": ["Our DFT code calculated the response to a field and the vibrations at Γ by perturbation theory in r²SCAN0, for the relaxed crystal."], "structure": {"cell": {"a": 3.573, "c": 4.852}, "sites": [["Ca", "1a", 0, 0, 0], ["O", "2d", "1/3", "2/3", 0.235], ["H", "2d", "1/3", "2/3", 0.4317]], "relaxed_in": "r²SCAN0", "starting_structure": "a measured one from the Crystallography Open Database"}, "values": {"electronic_permittivity": 2.38, "static_permittivity": 7.7, "refractive_index": 1.543, "birefringence": 0.034, "lowest_optical_vibration_at_Γ_in_cm⁻¹": 260, "highest_vibration_at_Γ_without_the_longitudinal_shift_in_cm⁻¹": 3925, "highest_vibration_at_Γ_with_the_longitudinal_shift_in_cm⁻¹": 3937}, "notes_on_the_results": {"notes": ["Electronic permittivity ε∞, with the ions held: 2.42 in the plane of a and b and 2.31 along c, with a mean of 2.38. Well below the gap and above the vibrations, the mean gives a refractive index of 1.543, and the birefringence is 0.034, with the lower index for a field along c.", "Born charges in e, as means over directions: Ca +2.24, O −1.47, H +0.35.", "Static permittivity, with the ions free and the cell held: 9.65 in the plane of a and b and 3.93 along c, with a mean of 7.74. Of the 5.36 that the ions add to the mean, 3.89 comes from the vibration at 294 cm⁻¹ (kinetic energy 57% O and 41% Ca), 0.93 from that at 367 cm⁻¹ (95% H) and 0.54 from that at 359 cm⁻¹ (51% O and 46% Ca). The polar vibrations' mean frequency, weighted by what each adds and taken over inverse squares, is 309 cm⁻¹.", "Optical vibrations at Γ, without the longitudinal shift, in cm⁻¹: 260 (×2), 294* (×2), 359*, 367* (×2), 375, 711 (×2), 3907, 3925*. Those marked * are infrared-active. The lowest one's kinetic energy is 99% O, and the highest one's 94% H. With the field that a long polar wave brings, the highest frequency in any direction is 3937 cm⁻¹."]}, "run_times": {"this_calculation": ["Our DFT code, r²SCAN0 DFPT Γ-point phonons with their ground state (5 atoms, 240 k-points): 2.7 min on 16 vCPUs (AMD EPYC).", "Our DFT code, r²SCAN0 single point (5 atoms, 48 k-points): 5 s on 16 vCPUs (AMD EPYC).", "Our DFT code, r²SCAN0 DFPT permittivity and Born charges with their ground state (5 atoms, 48 k-points): 9 s on 16 vCPUs (AMD EPYC).", "Together these used 47 vCPU-minutes."]}}